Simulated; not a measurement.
{"formula": "KGaH2", "space_group": "Cmcm", "property": "vacancy", "of": {"defect": "K vacancy", "charge": 0}, "method": {"name": "r²SCAN supercell, relaxed in a fixed cell", "program": "dft", "known_error": "In 25 pure metals the vacancy's energy was 0.3 eV from the measured one on average and up to 1.1 eV off, and five vacancies other than O's in compounds with a gap were 0.2 to 1.1 eV too low; no alloy or metallic compound was checked, and of magnetic compounds only two oxides, whose O vacancies were 0.3 and 0.9 eV too high."}, "notes": ["It is in a supercell of 64 atoms that repeats every 10.5 Å.", "In the compound the chemical potential of K is at most its element's, and wherever it is lower, the vacancy costs less by as much.", "Only the neutral defect was calculated, though in a crystal with a gap a charged one may cost less.", "The remaining notes are on the crystal's structure and ground state.", "The gap in r²SCAN is typically 20 to 30% too narrow, by our tests."], "caution": "Some of these results are doubtful; see the notes after them.", "values": {"formation_energy_with_its_atom_put_in_its_element_eV": 1.92, "the_same_with_no_atom_moved_eV": 2.13, "element_as": "bcc K (space group Im-3m)", "change_of_net_moment_muB": null}, "structure": {"cell": {"a": 5.39, "b": 11.803, "c": 4.522}, "sites": [["K", "4c", 0, 0.1478, 0.25], ["Ga", "4c", 0, 0.4511, 0.25], ["H", "8g", 0.2291, 0.3599, 0.25]], "relaxed_in": "r²SCAN", "starting_structure": "a calculated one from the Materials Cloud three-dimensional crystals database, as copied in the data set Massive Atomic Diversity"}, "ground_state": {"method": "r²SCAN", "program": "dft", "energy_above_hull_meV_per_atom": 0, "magnetic_order": "none"}, "notes_on_the_results": {"notes": ["The energy with no atom moved is rough, since it adds the gain by relaxing as found on the relaxation's coarser k-points.", "Relaxing moves the nearest atoms: 6 H by between 0.01 Å inwards and 0.22 Å outwards.", "It has no moment in this cell, where both spins share an odd number of electrons equally, though a lone vacancy would have at least one unpaired. The crystal's gap in r²SCAN is 1.46 eV, and the vacancy leaves 1.0 empty states about 0.1 eV above the valence band.", "The final run's finer k-points raised the vacancy's energy by 0.08 eV, which is included. A learned potential (PET-OMat) gave DFT its first guess, and found no other low minimum by pushing the atoms around this vacancy."]}, "run_times": {"this_property": ["The learned potential PET-OMat, relaxations of a supercell with a vacancy (63 atoms, 1 defect position): 50 s on 16 vCPUs (AMD EPYC).", "r²SCAN relaxation in a fixed cell, 3 runs (6 k-points): from 26 s (63 atoms, 4 steps) to 75 s (63 atoms, spin-polarised, 5 steps) on 16 vCPUs (Intel Xeon), summing to 2.1 min.", "r²SCAN single point, 4 runs (63 atoms, spin-polarised): from 20 s (6 k-points) to 43 s (16 k-points) on 16 vCPUs, summing to 2.2 min.", "r²SCAN single point, 2 runs (8 atoms): 11 s (48 k-points) and 13 s (128 k-points) on 4 vCPUs (Intel Xeon).", "Together these used 84 vCPU-minutes.", "Its runs, timed or not, include those on the perfect crystal, but not any shared ones behind its element's energy."]}}